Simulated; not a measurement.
{"series": "A molecule breaks one of a surface atom's bonds (the etchant: HF; the proton's relay: a group of the surface; the surface: α-quartz SiO₂(10-10) with 7.6 vicinal silanols per nm²; the site: 1; the bond: to *O (a back bond); the atom's bonds to the solid: 3)", "what_changes": "the atom's end groups", "about": "These values are gathered from the members' own records, and the series may have further members that aren't given here. A pair of members is compared in the methods that have both. The methods disagree on it if two put it in opposite orders, each by more than any stated margin, and it's otherwise too close to tell if one is within that margin. Signs are counted likewise. A percentage is null where the mean size is within the margin. Agreement between methods doesn't show that they're right.", "quantities": [{"quantity": "the barrier from the lowest earlier minimum on the surface to the saddle, in eV", "methods_and_checks": ["Plane-wave PAW DFT on slabs in VASP 6.6.1, with no zero-point terms. A learned potential proposed the structures, r²SCAN+rVV10 converged them, and any other method is a single point on those. Where 17 saddles from the same search were set against experiments, mostly for small molecules on silicon and metals, r²SCAN+rVV10's energy from the gas was off by 0.38 eV on average (70% of their mean size), and too low in 16. Against seven measured activation energies of eliminations from silanes, halodisilanes and germanes in the gas, r²SCAN+rVV10 with zero-point terms was off by 0.18 eV on average (8%), and missed our mark on the changes between like reactions (0.28 eV off, or about 100% of their mean size). On those molecules ωB97M-V (7%) and CCSD(T) (5%) met our marks. The highest step of one atom's removal didn't predict the measured activation energies of eight whole etches of Si and SiO₂, and missed our mark. Three of those, all by halogens or their atoms, had a stage for which no path to a stable product was found, and the other five were off by 0.8 eV on average (about 80%). These checks, and any counts of repeated searches, are from calculations in our DFT code, another code. The quickest 26 of 28 steps that were searched afresh in both codes had the same sort of outcome, though in one a search found only a part of the path. Their r²SCAN+rVV10 barriers and other energies differed by a mean 0.018 eV (under 2%), and by at most 0.05 eV but for two reaction energies (0.13 and 0.28 eV), whose searches probably found different products. The other 2 weren't compared. RPBE has no dispersion term, so can put a state that dispersion binds, as it does a large adsorbed molecule, far too high. The methods' agreement is therefore also counted without it. A value “on a cluster” is a hybrid's on the slab, corrected to the named method on a cluster that is cut from it, and so isn't independent of that hybrid's."], "agreement": {"margin": 0.03, "all methods but CCSD(T) on a cluster and RPBE and ωB97M-V on a cluster": {"on_each_pair's_order": {"agree": 1, "disagree": 0}}, "all methods": {"on_each_pair's_order": {"agree": 1, "disagree": 0}}, "HSE06-D3(BJ) against r²SCAN+rVV10": {"on_each_pair's_order": {"agree": 1, "disagree": 0}, "mean_difference": 0.185, "mean_absolute_difference_as_percent_of_the_mean_size": 9.8}, "rev-vdW-DF2 against r²SCAN+rVV10": {"on_each_pair's_order": {"agree": 1, "disagree": 0}, "mean_difference": 0.035, "mean_absolute_difference_as_percent_of_the_mean_size": 2.4}, "CCSD(T) on a cluster against r²SCAN+rVV10": {"on_each_pair's_order": {"agree": 1, "disagree": 0}, "mean_difference": 0.265, "mean_absolute_difference_as_percent_of_the_mean_size": 14.0}, "RPBE against r²SCAN+rVV10": {"on_each_pair's_order": {"agree": 1, "disagree": 0}, "mean_difference": 0.63, "mean_absolute_difference_as_percent_of_the_mean_size": 33.2}, "ωB97M-V on a cluster against r²SCAN+rVV10": {"on_each_pair's_order": {"agree": 1, "disagree": 0}, "mean_difference": 0.145, "mean_absolute_difference_as_percent_of_the_mean_size": 7.7}}}, {"quantity": "the largest rise on the whole way from the reactants to the products, any desorption included, in eV", "methods_and_checks": ["Plane-wave PAW DFT on slabs in VASP 6.6.1, with no zero-point terms. A learned potential proposed the structures, r²SCAN+rVV10 converged them, and any other method is a single point on those. Where 17 saddles from the same search were set against experiments, mostly for small molecules on silicon and metals, r²SCAN+rVV10's energy from the gas was off by 0.38 eV on average (70% of their mean size), and too low in 16. Against seven measured activation energies of eliminations from silanes, halodisilanes and germanes in the gas, r²SCAN+rVV10 with zero-point terms was off by 0.18 eV on average (8%), and missed our mark on the changes between like reactions (0.28 eV off, or about 100% of their mean size). On those molecules ωB97M-V (7%) and CCSD(T) (5%) met our marks. The highest step of one atom's removal didn't predict the measured activation energies of eight whole etches of Si and SiO₂, and missed our mark. Three of those, all by halogens or their atoms, had a stage for which no path to a stable product was found, and the other five were off by 0.8 eV on average (about 80%). These checks, and any counts of repeated searches, are from calculations in our DFT code, another code. The quickest 26 of 28 steps that were searched afresh in both codes had the same sort of outcome, though in one a search found only a part of the path. Their r²SCAN+rVV10 barriers and other energies differed by a mean 0.018 eV (under 2%), and by at most 0.05 eV but for two reaction energies (0.13 and 0.28 eV), whose searches probably found different products. The other 2 weren't compared. RPBE has no dispersion term, so can put a state that dispersion binds, as it does a large adsorbed molecule, far too high. The methods' agreement is therefore also counted without it. A value “on a cluster” is a hybrid's on the slab, corrected to the named method on a cluster that is cut from it, and so isn't independent of that hybrid's."], "agreement": {"margin": 0.03, "all methods but CCSD(T) on a cluster and RPBE and ωB97M-V on a cluster": {"on_each_pair's_order": {"agree": 1, "disagree": 0}}, "all methods": {"on_each_pair's_order": {"agree": 1, "disagree": 0}}, "HSE06-D3(BJ) against r²SCAN+rVV10": {"on_each_pair's_order": {"agree": 1, "disagree": 0}, "mean_difference": 0.185, "mean_absolute_difference_as_percent_of_the_mean_size": 9.8}, "rev-vdW-DF2 against r²SCAN+rVV10": {"on_each_pair's_order": {"agree": 1, "disagree": 0}, "mean_difference": 0.035, "mean_absolute_difference_as_percent_of_the_mean_size": 2.4}, "CCSD(T) on a cluster against r²SCAN+rVV10": {"on_each_pair's_order": {"agree": 1, "disagree": 0}, "mean_difference": 0.265, "mean_absolute_difference_as_percent_of_the_mean_size": 14.0}, "RPBE against r²SCAN+rVV10": {"on_each_pair's_order": {"agree": 1, "disagree": 0}, "mean_difference": 0.63, "mean_absolute_difference_as_percent_of_the_mean_size": 33.2}, "ωB97M-V on a cluster against r²SCAN+rVV10": {"on_each_pair's_order": {"agree": 1, "disagree": 0}, "mean_difference": 0.145, "mean_absolute_difference_as_percent_of_the_mean_size": 7.7}}}, {"quantity": "the saddle's energy from the gas, in eV", "methods_and_checks": ["Plane-wave PAW DFT on slabs in VASP 6.6.1, with no zero-point terms. A learned potential proposed the structures, r²SCAN+rVV10 converged them, and any other method is a single point on those. Where 17 saddles from the same search were set against experiments, mostly for small molecules on silicon and metals, r²SCAN+rVV10's energy from the gas was off by 0.38 eV on average (70% of their mean size), and too low in 16. Against seven measured activation energies of eliminations from silanes, halodisilanes and germanes in the gas, r²SCAN+rVV10 with zero-point terms was off by 0.18 eV on average (8%), and missed our mark on the changes between like reactions (0.28 eV off, or about 100% of their mean size). On those molecules ωB97M-V (7%) and CCSD(T) (5%) met our marks. The highest step of one atom's removal didn't predict the measured activation energies of eight whole etches of Si and SiO₂, and missed our mark. Three of those, all by halogens or their atoms, had a stage for which no path to a stable product was found, and the other five were off by 0.8 eV on average (about 80%). These checks, and any counts of repeated searches, are from calculations in our DFT code, another code. The quickest 26 of 28 steps that were searched afresh in both codes had the same sort of outcome, though in one a search found only a part of the path. Their r²SCAN+rVV10 barriers and other energies differed by a mean 0.018 eV (under 2%), and by at most 0.05 eV but for two reaction energies (0.13 and 0.28 eV), whose searches probably found different products. The other 2 weren't compared. RPBE has no dispersion term, so can put a state that dispersion binds, as it does a large adsorbed molecule, far too high. The methods' agreement is therefore also counted without it. A value “on a cluster” is a hybrid's on the slab, corrected to the named method on a cluster that is cut from it, and so isn't independent of that hybrid's."], "agreement": {"margin": 0.03, "all methods but CCSD(T) on a cluster and RPBE and ωB97M-V on a cluster": {"on_each_pair's_order": {"agree": 1, "disagree": 0}}, "all methods": {"on_each_pair's_order": {"agree": 1, "disagree": 0}}, "HSE06-D3(BJ) against r²SCAN+rVV10": {"on_each_pair's_order": {"agree": 1, "disagree": 0}, "mean_difference": 0.255, "mean_absolute_difference_as_percent_of_the_mean_size": 21.6}, "rev-vdW-DF2 against r²SCAN+rVV10": {"on_each_pair's_order": {"agree": 1, "disagree": 0}, "mean_difference": 0.11, "mean_absolute_difference_as_percent_of_the_mean_size": 9.3}, "CCSD(T) on a cluster against r²SCAN+rVV10": {"on_each_pair's_order": {"agree": 1, "disagree": 0}, "mean_difference": 0.36, "mean_absolute_difference_as_percent_of_the_mean_size": 30.5}, "RPBE against r²SCAN+rVV10": {"on_each_pair's_order": {"agree": 1, "disagree": 0}, "mean_difference": 1.04, "mean_absolute_difference_as_percent_of_the_mean_size": 88.1}, "ωB97M-V on a cluster against r²SCAN+rVV10": {"on_each_pair's_order": {"agree": 1, "disagree": 0}, "mean_difference": 0.225, "mean_absolute_difference_as_percent_of_the_mean_size": 19.1}}}, {"quantity": "the adsorption energy, in eV", "methods_and_checks": ["Plane-wave PAW DFT on slabs in VASP 6.6.1, with no zero-point terms. A learned potential proposed the structures, r²SCAN+rVV10 converged them, and any other method is a single point on those. Where 17 saddles from the same search were set against experiments, mostly for small molecules on silicon and metals, r²SCAN+rVV10's energy from the gas was off by 0.38 eV on average (70% of their mean size), and too low in 16. Against seven measured activation energies of eliminations from silanes, halodisilanes and germanes in the gas, r²SCAN+rVV10 with zero-point terms was off by 0.18 eV on average (8%), and missed our mark on the changes between like reactions (0.28 eV off, or about 100% of their mean size). On those molecules ωB97M-V (7%) and CCSD(T) (5%) met our marks. The highest step of one atom's removal didn't predict the measured activation energies of eight whole etches of Si and SiO₂, and missed our mark. Three of those, all by halogens or their atoms, had a stage for which no path to a stable product was found, and the other five were off by 0.8 eV on average (about 80%). These checks, and any counts of repeated searches, are from calculations in our DFT code, another code. The quickest 26 of 28 steps that were searched afresh in both codes had the same sort of outcome, though in one a search found only a part of the path. Their r²SCAN+rVV10 barriers and other energies differed by a mean 0.018 eV (under 2%), and by at most 0.05 eV but for two reaction energies (0.13 and 0.28 eV), whose searches probably found different products. The other 2 weren't compared. RPBE has no dispersion term, so can put a state that dispersion binds, as it does a large adsorbed molecule, far too high. The methods' agreement is therefore also counted without it. A value “on a cluster” is a hybrid's on the slab, corrected to the named method on a cluster that is cut from it, and so isn't independent of that hybrid's."], "agreement": {"margin": 0.03, "all methods but CCSD(T) on a cluster and RPBE and ωB97M-V on a cluster": {"on_each_pair's_order": {"agree": 0, "disagree": 0, "too_close_to_tell": 1}}, "all methods": {"on_each_pair's_order": {"agree": 0, "disagree": 0, "too_close_to_tell": 1}}, "HSE06-D3(BJ) against r²SCAN+rVV10": {"on_each_pair's_order": {"agree": 0, "disagree": 0, "too_close_to_tell": 1}, "mean_difference": 0.065, "mean_absolute_difference_as_percent_of_the_mean_size": 9.1}, "rev-vdW-DF2 against r²SCAN+rVV10": {"on_each_pair's_order": {"agree": 0, "disagree": 0, "too_close_to_tell": 1}, "mean_difference": 0.075, "mean_absolute_difference_as_percent_of_the_mean_size": 10.5}, "CCSD(T) on a cluster against r²SCAN+rVV10": {"on_each_pair's_order": {"agree": 0, "disagree": 0, "too_close_to_tell": 1}, "mean_difference": 0.1, "mean_absolute_difference_as_percent_of_the_mean_size": 14.0}, "RPBE against r²SCAN+rVV10": {"on_each_pair's_order": {"agree": 0, "disagree": 0, "too_close_to_tell": 1}, "mean_difference": 0.41, "mean_absolute_difference_as_percent_of_the_mean_size": 57.3}, "ωB97M-V on a cluster against r²SCAN+rVV10": {"on_each_pair's_order": {"agree": 0, "disagree": 0, "too_close_to_tell": 1}, "mean_difference": 0.075, "mean_absolute_difference_as_percent_of_the_mean_size": 10.5}}}, {"quantity": "the reaction energy, in eV"}]}